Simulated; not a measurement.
{"series": "Permittivity and gap: perovskite SrTiO₃ with n times 1 Zn for Sr, in the lowest arrangement found, stress-free", "what_changes": "the share", "about": "These values are gathered from the members' own records, and the series may have further members that aren't given here. A pair of members is compared in the methods that have both. The methods disagree on it if two put it in opposite orders, each by more than any stated margin, and it's otherwise too close to tell if one is within that margin. Signs are counted likewise. A percentage is null where the mean size is within the margin. Agreement between methods doesn't show that they're right.", "quantities": [{"quantity": "1000 over the mean static permittivity", "methods_and_checks": [{"for": ["n = 0"], "about": "DFT in VASP at 0 K, in small ordered cells, from structures that the learned potential PET-MAD proposed. Each functional has its own relaxations. A ferroelectric cell's permittivity is that of one frozen domain. So a dopant or strain that makes it more polar can lower it here, and yet raise it at room temperature, by bringing the Curie point nearer. No such permittivity has a check against measurements. Of the checks against measurements that bear on such cells, r²SCAN+rVV10 passed 2 and missed 2, as the members' records say. Undoped SrTiO₃ is slightly ferroelectric here in r²SCAN+rVV10 and PBEsol, but not in the LDA, so a change that undoes this can raise its permittivity. The real crystal isn't polar even when cold, because of its ions' quantum motion, which is left out here."}, {"for": ["n = 1 in 8 formula units, Sr₇ZnTi₈O₂₄", "n = 1 in 4 formula units, Sr₃ZnTi₄O₁₂"], "about": "DFT in VASP at 0 K, in small ordered cells, from structures that the learned potential PET-MAD proposed. Each functional has its own relaxations. A ferroelectric cell's permittivity is that of one frozen domain. So a dopant or strain that makes it more polar can lower it here, and yet raise it at room temperature, by bringing the Curie point nearer. No such permittivity has a check against measurements. Of the checks against measurements that bear on such cells, r²SCAN+rVV10 passed 2 and missed 3, as the members' records say. It missed the check of changes with doping and alloying. A doped cell is one arrangement in one shape of cell, either of which can decide the sign of a change. Undoped SrTiO₃ is slightly ferroelectric here in r²SCAN+rVV10 and PBEsol, but not in the LDA, so a change that undoes this can raise its permittivity. The real crystal isn't polar even when cold, because of its ions' quantum motion, which is left out here."}], "members": [{"member": "n = 0", "note": "By formal charges, its ions' shifts give a polarisation in µC/cm² of 8.6 in r²SCAN+rVV10, 13.5 in PBEsol and 0 in the LDA. Its own record lists a doubt.", "r²SCAN+rVV10": 1.5, "PBEsol": 3.1, "LDA": 1.5}, {"member": "n = 1 in 8 formula units, Sr₇ZnTi₈O₂₄", "note": "By formal charges, its ions' shifts give a polarisation in µC/cm² of 29.3 in r²SCAN+rVV10, 30.2 in PBEsol and 27.6 in the LDA. Its own record lists a doubt.", "r²SCAN+rVV10": 10.9, "PBEsol": 9.2, "LDA": 12.2}, {"member": "n = 1 in 4 formula units, Sr₃ZnTi₄O₁₂", "note": "By formal charges, its ions' shifts give a polarisation in µC/cm² of 41.7 in r²SCAN+rVV10, 43.3 in PBEsol and 39.2 in the LDA. Its own record lists a doubt.", "r²SCAN+rVV10": 16.4, "PBEsol": 15.5, "LDA": 17.4}], "agreement": {"margin": 0.4, "all methods": {"on_each_member's_sign": {"agree": 3, "disagree": 0}, "on_each_pair's_order": {"agree": 3, "disagree": 0}}, "PBEsol against r²SCAN+rVV10": {"on_each_member's_sign": {"agree": 3, "disagree": 0}, "on_each_pair's_order": {"agree": 3, "disagree": 0}, "mean_difference": -0.333, "mean_absolute_difference_as_percent_of_the_mean_size": 14.6, "mean_absolute_difference_in_changes_between_members_as_percent_of_their_mean_size": 22.1}, "LDA against r²SCAN+rVV10": {"on_each_member's_sign": {"agree": 3, "disagree": 0}, "on_each_pair's_order": {"agree": 3, "disagree": 0}, "mean_difference": 0.767, "mean_absolute_difference_as_percent_of_the_mean_size": 8.0, "mean_absolute_difference_in_changes_between_members_as_percent_of_their_mean_size": 8.7}}}, {"quantity": "the permittivity between fields of ±1 MV/cm along the most polarisable axis", "methods_and_checks": [{"for": ["n = 0"], "about": "DFT in VASP at 0 K, in small ordered cells, from structures that the learned potential PET-MAD proposed. Each functional has its own relaxations. Of the checks against measurements that bear on such cells, r²SCAN+rVV10 passed none and missed 1, as the members' records say."}, {"for": ["n = 1 in 8 formula units, Sr₇ZnTi₈O₂₄", "n = 1 in 4 formula units, Sr₃ZnTi₄O₁₂"], "about": "DFT in VASP at 0 K, in small ordered cells, from structures that the learned potential PET-MAD proposed. Each functional has its own relaxations. Of the checks against measurements that bear on such cells, r²SCAN+rVV10 passed none and missed 1, as the members' records say. A doped cell is one arrangement in one shape of cell, either of which can decide the sign of a change."}], "members": [{"member": "n = 0", "note": "The field switches it in r²SCAN+rVV10 and PBEsol. Its own record lists a doubt.", "r²SCAN+rVV10": 239.0, "PBEsol": 267.0, "LDA": 195.0}, {"member": "n = 1 in 8 formula units, Sr₇ZnTi₈O₂₄", "note": "Its own record lists a doubt.", "r²SCAN+rVV10": 124.0, "PBEsol": 137.0, "LDA": 115.0}, {"member": "n = 1 in 4 formula units, Sr₃ZnTi₄O₁₂", "note": "Its own record lists a doubt.", "r²SCAN+rVV10": 87.7, "PBEsol": 90.0, "LDA": 80.5}], "agreement": {"margin": 5.8, "all methods": {"on_each_member's_sign": {"agree": 3, "disagree": 0}, "on_each_pair's_order": {"agree": 3, "disagree": 0}}, "PBEsol against r²SCAN+rVV10": {"on_each_member's_sign": {"agree": 3, "disagree": 0}, "on_each_pair's_order": {"agree": 3, "disagree": 0}, "mean_difference": 14.4, "mean_absolute_difference_as_percent_of_the_mean_size": 9.6, "mean_absolute_difference_in_changes_between_members_as_percent_of_their_mean_size": 17.0}, "LDA against r²SCAN+rVV10": {"on_each_member's_sign": {"agree": 3, "disagree": 0}, "on_each_pair's_order": {"agree": 3, "disagree": 0}, "mean_difference": -20.1, "mean_absolute_difference_as_percent_of_the_mean_size": 13.4, "mean_absolute_difference_in_changes_between_members_as_percent_of_their_mean_size": 24.3}}}, {"quantity": "the gap, in eV", "methods_and_checks": [{"for": ["n = 0"], "about": "DFT in VASP at 0 K, in small ordered cells, from structures that the learned potential PET-MAD proposed. Each functional has its own relaxations, but for the hybrids and any G₀W₀, which are on the r²SCAN+rVV10 structures. Of the checks against measurements that bear on such cells, HSE06 passed 1 and missed none, as the members' records say."}, {"for": ["n = 1 in 8 formula units, Sr₇ZnTi₈O₂₄", "n = 1 in 4 formula units, Sr₃ZnTi₄O₁₂"], "about": "DFT in VASP at 0 K, in small ordered cells, from structures that the learned potential PET-MAD proposed. Each functional has its own relaxations, but for the hybrids and any G₀W₀, which are on the r²SCAN+rVV10 structures. Of the checks against measurements that bear on such cells, HSE06 passed 1 and missed none, as the members' records say. A doped cell is one arrangement in one shape of cell, either of which can decide the sign of a change."}], "members": [{"member": "n = 0", "note": "Its own record lists a doubt.", "r²SCAN+rVV10": 2.38, "PBEsol": 2.12, "LDA": 1.98, "HSE06": 3.49, "dielectric-dependent hybrid": 3.42}, {"member": "n = 1 in 8 formula units, Sr₇ZnTi₈O₂₄", "note": "Its own record lists a doubt.", "r²SCAN+rVV10": 2.6, "PBEsol": 2.22, "LDA": 2.17, "HSE06": 3.74, "dielectric-dependent hybrid": 3.74}, {"member": "n = 1 in 4 formula units, Sr₃ZnTi₄O₁₂", "note": "Its own record lists a doubt.", "r²SCAN+rVV10": 2.75, "PBEsol": 2.36, "LDA": 2.35, "HSE06": 3.93, "dielectric-dependent hybrid": 3.94}], "agreement": {"margin": 0.02, "all methods": {"on_each_member's_sign": {"agree": 3, "disagree": 0}, "on_each_pair's_order": {"agree": 3, "disagree": 0}}, "PBEsol against r²SCAN+rVV10": {"on_each_member's_sign": {"agree": 3, "disagree": 0}, "on_each_pair's_order": {"agree": 3, "disagree": 0}, "mean_difference": -0.343, "mean_absolute_difference_as_percent_of_the_mean_size": 13.3, "mean_absolute_difference_in_changes_between_members_as_percent_of_their_mean_size": 35.1}, "LDA against r²SCAN+rVV10": {"on_each_member's_sign": {"agree": 3, "disagree": 0}, "on_each_pair's_order": {"agree": 3, "disagree": 0}, "mean_difference": -0.41, "mean_absolute_difference_as_percent_of_the_mean_size": 15.9, "mean_absolute_difference_in_changes_between_members_as_percent_of_their_mean_size": 8.1}, "HSE06 against r²SCAN+rVV10": {"on_each_member's_sign": {"agree": 3, "disagree": 0}, "on_each_pair's_order": {"agree": 3, "disagree": 0}, "mean_difference": 1.14, "mean_absolute_difference_as_percent_of_the_mean_size": 44.4, "mean_absolute_difference_in_changes_between_members_as_percent_of_their_mean_size": 18.9}, "dielectric-dependent hybrid against r²SCAN+rVV10": {"on_each_member's_sign": {"agree": 3, "disagree": 0}, "on_each_pair's_order": {"agree": 3, "disagree": 0}, "mean_difference": 1.12, "mean_absolute_difference_as_percent_of_the_mean_size": 43.6, "mean_absolute_difference_in_changes_between_members_as_percent_of_their_mean_size": 40.5}}}]}